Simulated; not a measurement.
{"step": "AlH2(CH3)* → AlH(CH3)* + H*", "face": "D0₂₃-ZrAl₃(110)", "about": "Part of a network of reactions for the thermal atomic layer deposition of ZrAl3 on itself. The slab was cut from the crystal at rev-vdW-DF2's lattice (a = 4.007, c = 17.296 Å), and is 8.6 Å thick, with its lowest 57% of atoms held and Al outermost. In rev-vdW-DF2 it had the lowest surface energy of 26 endings of 5 low-index faces that aren't polar, each in its smallest cell, at chemical potentials midway between those of the film's equilibria with its two neighbouring solids. In rev-vdW-DF2's tests of this slab with Cl, CO and an adatom, a finer k-mesh than the energies' moved an energy of adsorption by up to 0.03 eV (1.9%), a wider cell (where the site was the same) by 0.01 eV (0.7%), and more held layers by 0.05 eV (3.6%), where the percentages are of those energies' mean size. The film is taken to be this form of the crystal, though it may grow in another, or be amorphous.", "method": "Plane-wave PAW DFT in our DFT code. rev-vdW-DF2 made the structures and vibrations, from starts that learned potentials proposed, and r²SCAN+rVV10, optB88-vdW and RPBE are single points on those structures. optB88-vdW is close kin to rev-vdW-DF2, so their agreement shows little, and RPBE has no dispersion, so it binds large fragments too weakly. A star marks what is adsorbed. Each fragment is alone in its cell on a clean face, where a film that grows is crowded and rough. Energies are electronic, with no zero-point energy unless they say so. The slab is Al66Zr18, with its lowest 48 atoms held, in a cell of 1.47 nm² by 25 Å, with a dipole correction. Its k-mesh is 2×2 shifted for structures and 3×3 shifted for energies, which are extrapolated from a Gaussian smearing of 0.2 eV. Each energy had a search for lower electronic states. rev-vdW-DF2's also tested for a magnet, and the other methods have spin only where it found one. Wavenumbers are with the slab held still, so by the reduced mass the stretch of a bond to one of its atoms is too low, by up to about half where that atom is much the lighter. Reactants and products are each at their lowest found, and apart, from runs that aren't among those timed here. Free molecules and solids were relaxed in rev-vdW-DF2 too, in cells and meshes of their own, and each method has one cutoff for them and the slab. Atoms count as bonded within 1.22 times the sum of their covalent radii plus 0.1 Å, and hollows of different stacking aren't told apart.", "search": "The learned potential PET-MAD began 18 scans and 40 guesses with the bonds half made, and refined the lowest, which it also tried at 24 other places. Another learned potential climbed from 32 copies of the lowest tops. DFT tried 2 of the lowest paths, and a lower one may exist. Moves between sites and conformers are taken to be faster than the step. One calculator jumped between all these structures, which is the likely cause of any warning on its trajectory's energy.", "known_errors": ["Against 15 barriers of small molecules on Ru, Rh, Ir and NiAl, derived from measurements (three are those of functionals that match molecular beams, one of them RPBE), the mean absolute error was 0.41 eV (46% of the mean size) in rev-vdW-DF2, 0.50 (55%) in r²SCAN+rVV10, 0.35 (39%) in optB88-vdW and 0.16 (18%) in RPBE. On average rev-vdW-DF2 put the 7 from the gas 0.56 eV (77%) too low, the 5 splittings on the surface 0.29 eV (31%) too low and the 3 recombinations 0.28 eV (22%) too high. In rev-vdW-DF2, 29 differences between them of over 0.2 eV (0.87 on average) were 58% off, and 86% had the right sign. So rev-vdW-DF2 missed our pass mark (0.2 eV and 25%, with differences under 50% off and 85% right in sign). RPBE met it. Trends between faces are barely tested. No measured case had a halogen, a precursor or a large ligand, or was on Mo or a silicide.", "In all 26 whole reactions that were checked against tabulated enthalpies (of metal halides, carbonyls and RuO₄), all four methods put the way from the gaseous precursor to the film too far uphill, by a mean 1.6 to 1.9 eV a molecule (47% to 57% of the mean size). Their spread doesn't show this error, and how it's shared among the steps is unknown.", "A random 162 steps were searched again on PET-MAD alone, about three times as hard and from another seed. In rev-vdW-DF2 its top was over 0.1 eV lower (about 14% of a typical barrier) in 24, and that much higher in 11. Only 10 of the lower ones were converged saddles that lead to the products, and those were at most 0.5 eV lower.", "As a test of the program alone, VASP made r²SCAN+rVV10 single points on the same structures for 1099 steps of smaller fragments without spin. Its barriers differed from our DFT code's by a mean 0.004 eV (0.6% of their mean size), and by at most 0.03."], "outcome": "The top is a saddle that was converged on DFT's forces, with a negative curvature along its mode. DFT relaxations from its two sides gave the structures before and after it. Those could stop at 0.05 eV/Å, so either may be a shelf and no true minimum.", "top_above_the_reactants_eV": {"rev-vdW-DF2": 0.34, "r²SCAN+rVV10": 0.41, "optB88-vdW": 0.37, "RPBE": 0.34, "range": "0.07 eV, 19% of their mean size (0.07 eV without RPBE)"}, "top_above_the_free_molecule_eV": {"rev-vdW-DF2": -1.87, "r²SCAN+rVV10": -2.06, "optB88-vdW": -1.79, "RPBE": -1.42, "range": "0.64 eV, 36% of their mean size (0.27 eV without RPBE)", "signs": "agree"}, "reaction_energy_eV": {"rev-vdW-DF2": 0.17, "r²SCAN+rVV10": 0.2, "optB88-vdW": 0.22, "RPBE": 0.15, "range": "0.07 eV, 38% of their mean size (0.05 eV without RPBE)", "signs": "agree"}, "rates": {"about": "By transition-state theory, at kT/h over the highest in free energy of the top and the two sides, with no tunnelling, diffusion or count of equivalent paths. Where two fragments meet, a constant is per site, and is to be multiplied by both coverages. The adsorbate's atoms vibrate harmonically on a rigid slab, with imaginary modes and those under 50 cm⁻¹ raised to that, which understates the entropy of what is loosely bound.", "°C": [200, 300, 400], "forward": {"rev-vdW-DF2_zero_point_change_to_the_top_eV": -0.07, "rev-vdW-DF2_prefactor_over_the_top_at_300_°C_per_s": "3.2e+13", "log10_rate_constant_per_s": {"rev-vdW-DF2": [10.5, 11.1, 11.5], "r²SCAN+rVV10": [9.8, 10.5, 11.0], "optB88-vdW": [10.2, 10.9, 11.3], "RPBE": [10.5, 11.1, 11.5], "range": [0.7, 0.6, 0.5], "range_without_RPBE": [0.7, 0.6, 0.5]}}, "backward": {"rev-vdW-DF2_zero_point_change_to_the_top_eV": -0.03, "rev-vdW-DF2_prefactor_over_the_top_at_300_°C_per_s": "1.2e+13", "log10_rate_constant_per_s": {"rev-vdW-DF2": [11.5, 11.8, 12.0], "r²SCAN+rVV10": [11.1, 11.5, 11.8], "optB88-vdW": [11.7, 12.0, 12.2], "RPBE": [11.3, 11.7, 12.0], "range": [0.6, 0.5, 0.4], "range_without_RPBE": [0.6, 0.5, 0.4]}}, "from_the_gas": {"about": "Of an ideal gas that is trapped at every collision, and then either leaves or takes this step, on 15 sites a nm².", "collisions_per_site_and_s_at_10_Pa": [12000.0, 11000.0, 10000.0], "log10_chance_per_collision": {"rev-vdW-DF2": [0.0, 0.0, 0.0], "r²SCAN+rVV10": [0.0, 0.0, 0.0], "optB88-vdW": [0.0, 0.0, 0.0], "RPBE": [0.0, 0.0, 0.0], "range": [0.0, 0.0, 0.0], "range_without_RPBE": [0.0, 0.0, 0.0]}}}, "in_rev-vdW-DF2": {"apart": {"AlH2(CH3)*": "Al to 2 Al and 1 Zr; H to 1 Al (×2)", "AlH(CH3)*": "Al to 3 Al and 1 Zr; H to 1 Al", "H*": "H to 2 Al"}, "along_the_path": {"before": {"eV_against_the_top_on_the_structures_mesh": -0.2, "parting_Al1–H7_Å": 1.84, "bonded": "Al to 2 Al and 1 Zr; H to 1 Al (×2)"}, "top": {"eV_against_the_top_on_the_structures_mesh": 0.0, "parting_Al1–H7_Å": 3.09, "bonded": "Al to 3 Al and 1 Zr; H to 1 Al (×2)"}, "after": {"eV_against_the_top_on_the_structures_mesh": -0.15, "parting_Al1–H7_Å": 3.63, "bonded": "Al to 3 Al and 1 Zr; H to 1 Al; H to 2 Al"}}, "at_the_top": {"bonds_to_the_slab_Å": {"Al1–Al(s)": [2.68, 2.92, 2.96], "Al1–Zr(s)": [2.79], "H6–Al(s)": [1.74], "H7–Al(s)": [1.65]}, "own_bonds_Å": {"Al1–C2": 1.97, "C2–H3": 1.1, "C2–H4": 1.1, "C2–H5": 1.1, "Al1–H6": 1.82}, "bader_charge_e": -1.23, "bader_charges_e": {"Al1": 1.06, "C2": -0.72, "H3": -0.0, "H4": 0.01, "H5": 0.01, "H6": -0.87, "H7": -0.71}, "work_function_eV": {"clean": 4.21, "with_it": 4.3}, "d_band_centre_of_the_bonded_atoms_when_clean_eV": 1.24, "largest_move_of_a_slab_atom_Å": 0.18, "wavenumbers_cm-1": "263i 52 67 97 135 200 205 411 509 618 623 643 1085 1165 1326 1394 1398 1584 2932 3007 3015", "structure_Å": "Al1 0.00 0.00 1.25; C2 -0.35 -0.63 3.08; H3 -0.76 -1.66 3.06; H4 -1.06 0.02 3.60; H5 0.58 -0.65 3.66; H6 -0.08 1.80 1.49; H7 3.07 -0.21 1.54; Zr(s) 0.16 -0.44 -1.50; Al(s) 2.59 -0.92 0.13; Al(s) -2.46 0.10 -0.33; Al(s) -0.39 2.25 -0.16"}}, "notes": ["No barrier was sought between the gas and its adsorbed state."], "run_times": ["a search for a fragment's poses with the learned potential PET-MAD (91 atoms): 285 s on 16 vCPUs (AMD EPYC).", "a search for a step's saddles with the learned potential PET-MAD (91 atoms): 558 s on 16 vCPUs (AMD EPYC).", "rev-vdW-DF2 search for a saddle and its ends in our DFT code, with the learned potential PET-MAD choosing the steps (91 atoms): 416 s on 16 vCPUs (AMD EPYC).", "rev-vdW-DF2 relaxation of a slab in our DFT code (84 atoms): 34 s on 16 vCPUs (Intel Xeon).", "rev-vdW-DF2 single point on a slab in our DFT code, with a search for lower electronic states, 3 runs (84 to 91 atoms): 63 to 823 s each on 16 vCPUs (AMD EPYC, Intel Xeon).", "r²SCAN+rVV10 single point on a slab in our DFT code, with a search for lower electronic states, 2 runs (84 to 91 atoms): 99 to 267 s each on 16 vCPUs (AMD EPYC, Intel Xeon).", "optB88-vdW single point on a slab in our DFT code, with a search for lower electronic states, 2 runs (84 to 91 atoms): 42 to 56 s each on 16 vCPUs (AMD EPYC).", "RPBE single point on a slab in our DFT code, with a search for lower electronic states, 2 runs (84 to 91 atoms): 31 to 43 s each on 16 vCPUs (AMD EPYC).", "searches for saddles and their ends with a learned potential, and not DFT (91 atoms): 13 s on one shared H100.", "rev-vdW-DF2 force constants of an adsorbate by finite differences in our DFT code, 2 runs (91 atoms): 380 to 971 s each on 16 vCPUs (Intel Xeon)."]}